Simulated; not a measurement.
{"formula": "CaS2O3·6H2O", "space_group": "P-1", "property": "band gap", "method": {"name": "HSE06, without phonons or spin–orbit coupling, but for the values that name the coupling", "program": "dft"}, "notes": ["HSE06's band edges were sought on its k-mesh, at points where the ground state's bands lie at or near their edges, and where its own levels pointed to a narrower gap. So a place that symmetry doesn't fix is usually taken from those bands, and is only rough.", "Coordinates of k are in the reciprocal axes of the conventional cell."], "structure": {"cell": {"a": 5.708, "b": 7.355, "c": 11.074, "alpha": 72.07, "beta": 80.68, "gamma": 87.53}, "sites": [["Ca", "2i", 0.0895, 0.3903, 0.2635], ["H", "2i", -0.0102, 0.7783, 0.0988], ["H", "2i", 0.0329, 0.0395, 0.6163], ["H", "2i", 0.0722, 0.3355, 0.5464], ["H", "2i", 0.1317, 0.9689, 0.7459], ["H", "2i", 0.1707, 0.7297, 0.4744], ["H", "2i", 0.1922, 0.6594, 0.931], ["H", "2i", 0.2623, 0.7804, 0.1029], ["H", "2i", 0.3035, 0.3869, -0.0071], ["H", "2i", 0.3587, 0.6645, 0.8034], ["H", "2i", 0.3576, 0.189, 0.0893], ["H", "2i", 0.4462, 0.0633, 0.3535], ["H", "2i", 0.4619, 0.2226, 0.416], ["S", "2i", 0.3789, 0.1004, 0.8537], ["S", "2i", 0.4454, 0.3014, 0.6803], ["O", "2i", -0.0007, 0.7335, 0.5014], ["O", "2i", 0.0336, 0.9304, 0.6938], ["O", "2i", 0.137, 0.7068, 0.0886], ["O", "2i", 0.222, 0.5968, 0.8637], ["O", "2i", 0.2269, 0.4128, 0.6554], ["O", "2i", 0.3061, 0.3181, 0.0835], ["O", "2i", 0.3579, 0.576, 0.321], ["O", "2i", 0.4352, 0.2013, 0.3367], ["O", "2i", 0.4859, 0.7981, 0.4182]], "relaxed_in": "r²SCAN+rVV10", "starting_structure": "a measured one from the Crystallography Open Database"}, "values": {"band_gap_eV": 5.76, "gap_type": "indirect, but nearly direct", "valence_top_at": "near k = (−0.36, 0.11, 0.25)", "conduction_bottom_at": "Γ", "least_direct_gap_eV": 5.79, "least_direct_gap_at": "Γ", "band_gap_with_spin_orbit_eV": 5.76}, "ground_state": {"method": "r²SCAN+rVV10", "program": "dft", "energy_above_hull_meV_per_atom": 12, "band_gap_eV": 4.8, "magnetic_order": "none"}, "notes_on_the_results": {"notes": ["Spin–orbit coupling doesn't change the gap in r²SCAN on this structure, and so is taken not to change HSE06's.", "The remaining notes are on the crystal's structure and ground state.", "Its volume ends 5% smaller than in the measured structure from which it began. The calculation leaves out thermal and zero-point expansion."], "on_the_method": {"known_error": "In our tests on crystals other than halides to which it gave 4 to 6 eV, HSE06 missed 14 measured band gaps by 0.4 eV on average, nearly always too narrow, and 28 edges of absorption by as much, either way."}}, "run_times": {"this_property": ["HSE06 single point with band energies (48 atoms, 18 k-points, bands at 7 k-points): 43 s on 16 vCPUs (AMD EPYC).", "r²SCAN single point, 2 runs (48 atoms): 9 s (24 k-points) and 19 s (96 k-points) on 16 vCPUs (AMD EPYC).", "r²SCAN single point with band energies, 2 runs (48 atoms, 24 k-points): 11 s (bands at 22 k-points) and 30 s (bands at 103 k-points) on 16 vCPUs (AMD EPYC).", "r²SCAN+SOC single point with band energies (48 atoms, 24 k-points, with a search for the band edges over many further k-points): 28 s on 16 vCPUs (AMD EPYC).", "Together these used 37 vCPU-minutes.", "Of these, the runs added for a study of the band edges with spin–orbit coupling (methods run: r²SCAN, r²SCAN+SOC) used 26 vCPU-minutes.", "A calculation may also rest on runs that weren't added for it."]}}